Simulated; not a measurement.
{"material": "amorphous AlNbO₄ on GaN", "family": "amorphous insulators on GaN and silicon carbide", "design": {"channel": "GaN", "host": "Nb", "guest": "Al", "share": 0.5, "nitrogen": 0}, "what": "band alignment of amorphous AlNbO₄ on GaN(0001)", "method": "The line-up is the mean of 10 stacks in r²SCAN, and the insulator's edges are the median of 6 vibrating cells in dielectric-dependent PBE0. All were quenched with the learned potential PET-MAD. The channel's edges are HSE06's, with spin–orbit coupling. The code is our DFT code, but for the channel's lattice and spin–orbit shift and the permittivity, which are VASP's. The interfaces are abrupt, with no interlayer. A stack has a gap if r²SCAN gives it over 0.3 eV at its one k-point. The others are averaged in, and the barriers are unsound if they are the majority. VASP is version 6.6.1, in our patched build r9 for the channel, and our patched build r10 for the permittivity. Stacks and cells of the glass are tested by their structures, with limits of our own, and those that fail are left out of the means. A stack fails if no chain of bonds leads through its insulator, if it holds a molecule of N₂, or if it partly crystallised. A cell of the glass fails for either of the last two reasons, and also counts as partly crystallised if neighbouring cations' bond-order vectors q₆ overlap by over 0.5 on average. One with a bond between two anions is also run in r²SCAN on 2×2×2 k-points, and fails unless it has a gap of at least 0.5 eV there. Any that fail several tests are counted under only one. The method's own check against measurements was made without these tests. In 3 of the 6 cells of the glass that count, the conduction edge passes over a different number of empty levels in the snapshot than at rest, so its shift with the vibrations is partly a change of level. PET-MAD gives forces in two ways, as the gradient of its energy and by a quicker direct prediction, which needn't agree with it. The glass alone was quenched with the gradient. The stacks, and the glasses in the method's own check against measurements, were quenched with the direct forces. On average, the middles of the stacks' films are 87% as dense as the glass. The optical permittivity is from r²SCAN in VASP.", "check_against_measurements": {"summary": "Barriers for holes were compared with 18 photoemission values from three groups, mostly of simple oxides on GaN. A change of insulator within one group's values was 0.63 eV off, against 1.03 eV for predicting no change, but among the metal oxides alone it was hardly better than predicting no change. Barriers for electrons failed the same check (1.6 eV off, no better than no change), and oxynitrides, the interface's own dipole and the other properties are unchecked.", "properties": {"barrier for holes": {"bar": "missed, with an error in a change of 0.63 eV, where 0.5 was allowed and predicting no change gives 1.03", "least_change_taken_as_resolved": "0.65 eV"}}, "failed": {"barrier for electrons": "an error in a change of 1.63 eV, against a bar of 0.50 and 1.60 for predicting no change"}}, "known_limit": "Against 12 measured cases on GaN and SiC, ten of this method's conduction edges were within about 0.8 eV, as often high as low. MgO's was about 3 eV too low, and that of an oxide of Al and Ti 1.5 eV too high. So a change in the barrier for electrons between insulators was no better than predicting none.", "caveats": ["By our own rule, a cell is partly crystallised if its cations' strongest Bragg peak is over half a perfect crystal's. Glassy ones have 0.15 to 0.4 of it, and some lie between.", "The hybrid's gaps of these glasses can miss those of real films by about 2 eV either way. Silica's is 9.9 eV against a measured 8.9 (Afanas'ev and Stesmans, 2000), and MgO's barriers on GaN are 2.3 eV for holes and 0.1 for electrons, against a measured 1.2 and 2.8 (Supardan and colleagues, 2019)."], "against_photoemission": "This very pair wasn't compared. In the check's Al₂O₃ on GaN, the insulator's conduction edge over the channel's valence edge is 0.13 eV above the median of 3 series of measurements (whose values span 0.8 eV), and the barrier for holes is within 0.1 eV of the median of 2 series of measurements (whose values span 0.8 eV). In the check's Al₀.₆₄Ti₀.₃₆O₁.₆₈ on GaN, the insulator's conduction edge over the channel's valence edge is 1.55 eV above one group's measured value, and the barrier for holes is 0.66 eV above one group's measured value. This design may miss by another amount.", "percent_of_stacks_with_a_gap": 100.0, "channel_gap_ev": 3.154, "values": {"electron_barrier_ev": 1.324, "hole_barrier_ev": 1.401, "insulator_gap_ev": 5.879, "density_g_cm3": 3.511, "optical_permittivity": 3.348}, "standard_errors_of_sampling": {"electron_barrier_ev": 0.089, "hole_barrier_ev": 0.086, "insulator_gap_ev": 0.076, "density_g_cm3": 0.07, "optical_permittivity": 0.053}, "tests_of_the_structures": {"stacks": {"calculated": 10, "passed": 10}, "cells_of_the_glass": {"calculated": 6, "passed": 6}}, "definitions": "The barrier for holes is the channel's valence edge less the insulator's, and that for electrons is the insulator's conduction edge less the channel's. By our own rule, the glass's valence edge passes over one filled level for every 20 anions, which in oxides usually puts it 0.2 to 0.7 eV under the highest, and with nitrogen can put it further. Its conduction edge passes over up to as many empty levels that are spread over fewer than ten atoms.", "run_times": ["r²SCAN and HSE06 on the channel's crystal in our DFT code (4 atoms): 11 s on 16 vCPUs (Intel Xeon).", "melt and quench of the insulator on the channel with PET-MAD, 10 runs (291 atoms): 1,407 to 2,378 s each on 16 vCPUs (AMD EPYC).", "r²SCAN relaxation of the stack in our DFT code, 10 runs (381 atoms): 387 to 877 s each on 16 vCPUs (AMD EPYC, Intel Xeon).", "melt, quench and vibrations of the glass with PET-MAD, on its energy's gradient, 6 runs (108 atoms): 4,153 to 4,322 s each on 4 vCPUs (AMD EPYC).", "r²SCAN relaxation of the glass in our DFT code, 6 runs (108 atoms): 162 to 330 s each on 16 vCPUs (AMD EPYC, Intel Xeon).", "levels of the glass in our DFT code, once with HSE06 and twice with dielectric-dependent PBE0, 6 runs (108 atoms): 221 to 320 s each on 16 vCPUs (AMD EPYC, Intel Xeon)."]}